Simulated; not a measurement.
{"material": "Two layers of SnSe₂, antiparallel, in a vertical field", "series": ["Two layers of SnSe₂, antiparallel: the vertical field changes"], "method": "Plane-wave PAW DFT in VASP, for free-standing layers, in r²SCAN+rVV10, rev-vdW-DF2 and LDA at 380 eV and 12×12 k-points. Each method's structures were relaxed with no field or carriers, and their atoms are held, so only the electrons respond. A uniform field is applied across the layers, with a dipole correction. The stated field is the one in the vacuum, which is D/ε₀, and is positive upward. HSE06 gives single points on the r²SCAN+rVV10 structures, at 350 eV and 9×9 k-points. Levels are generalised Kohn–Sham ones, on the mesh and the lines of symmetry, or for HSE06 on its mesh and at the main method's edges and valleys. There is no spin or spin–orbit coupling. Each layer's type of structure is assumed, and it may never have been made in that form. The FFT grids are set by hand, so that compared runs share them, and VASP warns wherever one is under its accurate size.", "definitions": "A stacking's letters are its planes' sites from the bottom, with capitals for the anions and a space between layers. Two layers are parallel if the sites run the same way from the first plane of each to its second. In the eclipsed stacking the facing anions lie over each other, and the hollow ones are a third and two thirds of the cell's long diagonal from it. The bridge lies midway between the hollows. The second hollow is the first's mirror image, and so has these gaps and energies, and the opposite steps, at the opposite fields. The potential's step is the electrostatic potential in the vacuum above less that below, and so is positive where the dipole points up. Here the applied field's own drop is taken out, so the step has the layers' own dipole and the induced one. The screened thickness is the step's slope against the field, which for a uniform slab is its thickness times 1 − 1/ε. A gap is null where it wasn't calculated, or where the vacuum's own levels come near the conduction edge. Each list runs over the stated points.", "known_errors": ["The response to a field wasn't checked against measurements. With no field, r²SCAN+rVV10's steps are 10% off measured ones in bilayers and 20% in thicker stacks, for BN and dichalcogenides. It puts MoS₂'s above those of WS₂, MoSe₂ and WSe₂, where the one study of all four puts it lowest.", "With the atoms held, the lattice's own response is missing.", "Band edges and gaps weren't checked against measurements. These methods' gaps, HSE06's included, are usually under a free layer's quasiparticle gap."], "fields_V_per_nm": [-2, -1, -0.4, 0, 0.4, 1, 2], "first hollow (AbC AcB)": {"potential's_step_mV": {"r²SCAN+rVV10": [-2110.8, -1046.8, -408.7, 16.7, 442.3, 1080.3, 2144.5], "LDA": [-2124.5, -1042.8, -393.9, 38.7, 471.4, 1120.2, 2201.7], "HSE06": [-2091.7, null, null, 14.5, null, null, 2120.8]}, "screened_thickness_A": {"r²SCAN+rVV10": 10.64, "LDA": 10.82, "HSE06": 10.53}, "gap_eV": {"r²SCAN+rVV10": [0.854, 0.917, 0.946, 0.957, 0.962, 0.954, 0.913], "LDA": [0.46, 0.48, 0.49, 0.495, 0.5, 0.505, 0.51], "HSE06": [1.206, null, null, 1.318, null, null, 1.258]}}, "energies_meV_per_cell": {"the bridge over the first hollow (AbC AcB)": {"r²SCAN+rVV10": [19.35, 19.48, 19.55, 19.6, 19.64, 19.71, 19.81], "LDA": [31.29, 31.63, 31.81, 31.92, 32.02, 32.16, 32.34]}}, "r²SCAN+rVV10_structure_of_the_first_hollow": {"cell_A": [[3.3045, -1.9078, 0.0], [3.3045, 1.9078, 0.0], [0.0, 0.0, 24.0]], "fractional_positions": {"Se": "0.0000 0.0000 0.3035; 0.6667 0.6667 0.4353; 0.0000 0.0000 0.5647; 0.3333 0.3333 0.6965", "Sn": "0.3333 0.3333 0.3693; 0.6667 0.6667 0.6307"}}, "run_times": ["r²SCAN+rVV10 relaxation in VASP, 3 runs (3 to 6 atoms): 83 to 536 s each on 8 vCPUs (AMD EPYC).", "r²SCAN+rVV10 relaxation in VASP (6 atoms): 298 s on 16 vCPUs (Intel Xeon).", "r²SCAN+rVV10 single point and bands in a field in VASP, 6 runs (6 atoms): 138 to 245 s each on 16 vCPUs (AMD EPYC).", "r²SCAN+rVV10 single point and bands in VASP (6 atoms): 119 s on 16 vCPUs (AMD EPYC).", "r²SCAN+rVV10 single point and bands in a field in VASP, 6 runs (6 atoms): 88 to 178 s each on 32 vCPUs (AMD EPYC).", "r²SCAN+rVV10 single point and bands in VASP (6 atoms): 142 s on 32 vCPUs (Intel Xeon).", "rev-vdW-DF2 relaxation in VASP, 3 runs (3 to 6 atoms): 99 to 410 s each on 8 vCPUs (AMD EPYC, Intel Xeon).", "rev-vdW-DF2 single point and bands in a field in VASP, 6 runs (6 atoms): 76 to 110 s each on 8 vCPUs (AMD EPYC, Intel Xeon).", "rev-vdW-DF2 single point and bands in VASP (6 atoms): 122 s on 8 vCPUs (AMD EPYC).", "rev-vdW-DF2 single point and bands in a field in VASP, 6 runs (6 atoms): 55 to 142 s each on 16 vCPUs (AMD EPYC).", "rev-vdW-DF2 single point and bands in VASP (6 atoms): 107 s on 16 vCPUs (AMD EPYC).", "LDA relaxation in VASP, 3 runs (3 to 6 atoms): 43 to 224 s each on 8 vCPUs (AMD EPYC, Intel Xeon).", "LDA single point and bands in a field in VASP, 6 runs (6 atoms): 59 to 106 s each on 8 vCPUs (AMD EPYC, Intel Xeon).", "LDA single point and bands in VASP (6 atoms): 72 s on 8 vCPUs (Intel Xeon).", "LDA single point and bands in a field in VASP, 6 runs (6 atoms): 68 to 100 s each on 16 vCPUs (AMD EPYC).", "LDA single point and bands in VASP (6 atoms): 57 s on 16 vCPUs (Intel Xeon).", "HSE06-D3(BJ) single point in VASP, 3 runs (6 atoms): 423 to 550 s each on 32 vCPUs (AMD EPYC, Intel Xeon)."]}